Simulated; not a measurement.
{"formula": "Cu3POSe3", "space_group": "Cm", "property": "surface energy and band edges", "of": {"face": "(0 1 0)", "terminations": ["CuPOSe, with Cu at 1.62 Å beneath it as cut", "Cu, with Se at 0.13 Å beneath it as cut"]}, "method": {"name": "r²SCAN on a slab, with HSE06 for the band edges that are marked so", "program": "dft", "known_error": "In our tests on ten faces, ionisation energies were on average 0.4 eV off in HSE06 and 0.8 in r²SCAN, and up to 1.1 and 1.7 too low (MgO), and seven faces' affinities 0.3 and 0.4 eV off on average, and up to 0.9 and 1.2; the surface energy is untested."}, "notes": ["The band edges given are the crystal's own.", "Broken P–Se bonds may be left dangling, and a face that rebonds can have a far lower energy and other band edges.", "The surface stress is rough: in our test on one face of a metal, it went from 0.8 to 1.9 N/m with the mesh and the thickness.", "The cut breaks 4.9 Cu–Se (2.32 to 2.44 Å), 2.5 Cu–O (2.19 Å) and 2.5 P–Se (2.28 Å) bonds per nm², besides 2.5 Cu–Cu (2.80 Å) contacts, for the two new faces together.", "The slab's two sides differ, so its energy and stress are their means, and any pair of numbers is in the order of the terminations.", "The slab is bare and stoichiometric. A learned potential (PET-OMat) chose its cut and starting positions, from which r²SCAN relaxed it, with its middle held. A reconstruction may have been missed.", "The remaining notes are on the crystal's structure and ground state.", "r²SCAN binds monovalent Cu in oxides too weakly against divalent Cu and the metal, by about 0.1 eV for each Cu atom in our test against measurement. So it makes Cu₂O unstable against CuO and Cu, though the real one is stable.", "r²SCAN puts Cu's and Ag's filled d levels too high, so such a compound's gap is typically 0.6 to 1.1 eV too narrow, and can close."], "caution": "Some of these results are doubtful; see the notes after them.", "structure": {"cell": {"a": 8.215, "b": 7.454, "c": 6.353, "beta": 129.07}, "sites": [["Cu", "2a", 0, 0, 0], ["Cu", "4b", 0.1694, 0.282, 0.5932], ["P", "2a", 0.6441, 0, 0.1264], ["O", "2a", 0.5835, 0, 0.31], ["Se", "2a", 0.9981, 0, 0.364], ["Se", "4b", 0.0346, 0.264, 0.8372]], "relaxed_in": "r²SCAN", "starting_structure": "a calculated one from the Open Quantum Materials Database", "slab": {"atoms": 40, "thickness_A": 18.6, "surface_cell": {"a": 6.35, "b": 6.49, "gamma": 100.4}}}, "values": {"mean_surface_energy_J_per_m2": 0.36, "ionisation_energy_eV": [5.21, 5.27], "electron_affinity_eV": [4.72, 4.78], "ionisation_energy_hse06_eV": [5.68, 5.71], "electron_affinity_hse06_eV": [4.4, 4.44], "work_function_eV": [5.45, 5.51], "mean_tensile_surface_stress_averaged_over_directions_N_per_m": 0.3, "outer_atoms_move_out_from_slab_middle_A": [{"Cu": -0.63, "P": 0.21, "O": -0.31, "Se": 0.68}, {"Cu": -0.66}]}, "ground_state": {"method": "r²SCAN", "program": "dft", "energy_above_hull_meV_per_atom": 122, "magnetic_order": "none"}, "notes_on_the_results": {"notes": ["Relaxing moves Cu atoms by up to 1.1 Å, so the values are of a face that has rearranged, and may no longer end as it was cut.", "The slab has no gap, because its faces have states of their own or charge passes between them. Moments or a larger reconstruction could open a gap and lower the energy.", "In the slab's middle the Fermi level lies 0.2 eV under the crystal's gap. In a thick crystal, charge would pass between the face and the inside and bend the bands, so the ionisation energy and the affinity may be too low by about as much.", "HSE06 was run on a mesh that is coarse for a slab with no gap, so its band edges are less sure."]}, "run_times": {"this_property": ["The learned potential PET-OMat, first guess at the structure, which DFT may not use (8 atoms): 9 s on 4 vCPUs (AMD EPYC).", "The learned potential PET-OMat, screening and relaxations of candidate slabs, 4 runs (at most 128 atoms): from 59 s (1 face) to 5.1 min (12 faces) on 16 vCPUs, summing to 8.7 min.", "r²SCAN single point, 21 runs: from 18 s (16 atoms, 105 k-points) to 6.0 min (80 atoms, 54 k-points, cell with vacuum) on 16 vCPUs, summing to 37 min.", "r²SCAN single point, 8 runs: from 23 s (8 atoms, 252 k-points) to 5.9 min (8 atoms, 1,260 k-points) on 4 vCPUs, summing to 15 min.", "r²SCAN relaxation in a fixed cell (24 atoms, 16 k-points, cell with vacuum, 6 steps): 65 s on 4 vCPUs (AMD EPYC 9R45).", "r²SCAN relaxation in a fixed cell, 9 runs (cell with vacuum): from 28 s (24 atoms, 16 k-points, 6 steps) to 5.7 min (80 atoms, 24 k-points, 7 steps) on 16 vCPUs, summing to 17 min.", "r²SCAN single point with band energies, 2 runs (40 atoms, cell with vacuum): 76 s (25 k-points, bands at 20 k-points) and 2.2 min (36 k-points, bands at 38 k-points) on 16 vCPUs (AMD EPYC).", "r²SCAN single point with band energies, 2 runs (8 atoms, bands at 1 k-point): 16 s (5×5×5 k-mesh) and 18 s (128 k-points) on 4 vCPUs (AMD EPYC).", "HSE06 single point with band energies (8 atoms, 5×5×5 k-mesh, bands at 2 k-points): 39 s on 16 vCPUs (AMD EPYC).", "HSE06 single point, 3 runs (cell with vacuum): from 56 s (24 atoms, 9 k-points) to 8.6 min (48 atoms, 12 k-points) on 16 vCPUs (AMD EPYC), summing to 12 min.", "Together these used 22 vCPU-hours.", "These runs were for 6 cuts of its faces together."]}}